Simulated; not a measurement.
{"formula": "CaYGa2", "space_group": "P4/mmm", "property": "orbital make-up of the electronic states", "method": {"name": "r²SCAN, with Löwdin's projections of the states", "program": "our DFT code", "known_error": "In our tests on 61 crystals, our DFT code and VASP agreed within 0.05 eV on a centre and 1 point on a share nine times in ten, but another choice of orbitals often changes a share by 10 to 60% of itself, and typically moves a centre by 0.1 eV, or by 0.3 for an early metal's d and 0.7 for a metal's p."}, "notes": ["Our DFT code projects the states on free atoms' orbitals, made orthogonal by Löwdin's method, and our own script averages over energy, so counts and shares are approximate.", "A shell's centre is the mean energy of the middle 80% of its filled states, over all its element's atoms, and its marks are the means around their 10% and 90% points. Its count includes its share of the bonds, so a formally empty shell has one too.", "Energies are from the Fermi level, and states are counted down to −17 eV. A shell may have gaps between its marks, so its centre is a mean and needn't be a level. Weight in a distant band can pull a mark far out, and the centre too.", "Densities of states are of both spins, and are converged to about 5%, except beside narrow peaks and in dips. Those at the Fermi level are averaged over about 0.1 eV, so beside a steep edge they take in its tail.", "The rest of the states lies in shells that aren't named, such as most elements' outer s, or in no orbital, as between the atoms. Most metals' empty p shells aren't projected on, so their neighbours' counts and shares take in part of that weight.", "The empty d shell of Ca is projected on for the shares, and not for the counts.", "The d shells of Ca and Y are wide enough to take in part of the neighbours' states, so their weight in the filled states and at the Fermi level can be too high."], "values": {"filled_shells": {"Y 4d": {"electrons_per_atom": 2.1, "centre_eV": -2.25, "lower_mark_eV": -6.1, "upper_mark_eV": -0.3}, "Ga 4s": {"electrons_per_atom": 1.4, "centre_eV": -6.14, "lower_mark_eV": -7.4, "upper_mark_eV": -3.2}, "Ga 4p": {"electrons_per_atom": 2.4, "centre_eV": -1.78, "lower_mark_eV": -4.6, "upper_mark_eV": -0.5}}, "states_at_the_fermi_level_per_eV_per_atom": 0.47, "mean_states_per_eV_per_atom_in_ranges_from_the_fermi_level": {"−1.5 to 0 eV": 0.54, "−0.3 to 0 eV": 0.52, "0 to 0.3 eV": 0.41, "0 to 1.5 eV": 0.6}, "shares_at_the_fermi_level_percent": {"Y 4d": 41, "Ga 4p": 37, "Ca 3d": 15, "Ga 4s": 4, "the rest": 3}, "states_at_the_fermi_level_per_eV_per_atom_of_its_element": {"Ca 3d": 0.28, "Y 4d": 0.78, "Ga 4s": 0.036, "Ga 4p": 0.36}}, "structure": {"cell": {"a": 3.592, "c": 7.267}, "sites": [["Ca", "1a", 0, 0, 0], ["Y", "1b", 0, 0, 0.5], ["Ga", "2h", 0.5, 0.5, 0.2579]], "relaxed_in": "r²SCAN", "starting_structure": "a calculated one from the Alexandria database"}, "ground_state": {"method": "r²SCAN", "program": "our DFT code", "energy_above_hull_meV_per_atom": 84, "magnetic_order": "none"}, "notes_on_the_results": {"notes": ["Within 1.5 eV of the Fermi level the density of states, per eV and atom and averaged over about 0.1 eV, is highest (1.42) at the upper end of that range. Within 1.5 eV of the Fermi level it is lowest (0.35) at +0.75 eV."]}, "run_times": {"this_property": ["Our DFT code, r²SCAN single point with density of states, 2 runs (4 atoms, 500 k-points, 2,916-point k-mesh for the density of states): 21 to 23 s each on 4 vCPUs (Intel Xeon).", "Of these, the runs added for the analysis of the shells (methods run: r²SCAN) used 84 vCPU-seconds.", "Of these, the runs added for the analysis of the Fermi level (methods run: r²SCAN) used 92 vCPU-seconds.", "A calculation may also rest on runs that weren't added for it."]}}